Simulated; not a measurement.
{"formula": "Sc3Co2Ni", "space_group": "P4/mmm", "property": "relaxed structure and formation energy", "method": {"name": "r²SCAN", "program": "dft", "known_error": "On magnetic metals in our tests, it missed measured formation enthalpies by 0.08 eV per atom and volumes by 2% on average. Its competing phases and elements may have used any of our builds. Put on one zero, their energies agreed within 0.13 meV per atom in nine of ten, but about one magnetic run in fifty ended in another state."}, "notes": ["A learned potential took the relaxation's first steps, and DFT finished it. No distortion of lower symmetry was looked for, except any that an order of spins or orbitals brings, so the crystal may be unstable against one.", "The hull is built from a list of measured and predicted phases of these elements, in the same method. Most of those were relaxed by a learned potential and then loosely by DFT, which in a few left the potential's cell as it was.", "In our tests the cohesive energies of 22 transition metals missed by 0.4 eV per atom on average, and a compound carries its elements' errors in proportion.", "The states at the Fermi level are averaged over about 0.1 eV.", "A label such as Sc1 counts that element's sites, in the structure's order.", "The formation energy is relative to hcp Sc (ferromagnetic in r²SCAN, unlike the real metal; the moments lower that metal by about 40 meV per Sc atom), ferromagnetic fcc Co (lower in r²SCAN than its usual form) and ferromagnetic fcc Ni.", "Our list of phases has no other structure of this formula, so none was compared.", "r²SCAN puts the magnetic metals Cr, Fe and Co too low in energy beside many of their compounds, so one that has been made can seem unstable, most of all where that element is among its competing phases. In our tests, the formation energies of CoSb, Co₂P, Zr₂Co, HfCo₂, FeGe, FeSi and Cr₃Si lay about 0.1 to 0.2 eV per atom above measured ones, but those of Pt's alloys with Cr or Fe (CrPt₃, FePt, FePt₃ and Fe₃Pt) lay about as far below.", "r²SCAN can give a metal moments that are too large, or that the real one lacks, and can choose the wrong order."], "values": {"formation_energy_eV_per_atom": -0.369, "energy_above_hull_meV_per_atom": 0, "cohesive_energy_eV_per_atom": 4.73, "band_gap_eV": 0.0, "states_at_fermi_level_per_eV_per_atom": 0.36, "unenhanced_sommerfeld_coefficient_mJ_per_K2_per_mol_of_atoms": 0.86, "density_g_per_cm3": 5.54, "volume_Å3_per_atom": 15.55, "magnetic_order": "ferromagnetic", "kind_of_order_is_decided_in_this_method": true, "net_moment_μB_per_formula_unit": 0.86, "dimensions_of_bonding": 3, "is_polar": false, "nearest_neighbours_Å": {"Sc–Co": 2.69, "Sc–Ni": 2.74}, "neighbours": {"Sc1": "8 Co at 2.74 Å and 6 Sc (2 at 3.10 and 4 at 3.15 Å)", "Sc2": "4 Co at 2.69 Å, 4 Ni at 2.74 Å and 6 Sc (1 at 3.10, 4 at 3.15 and 1 at 3.17 Å)", "Co": "8 Sc (4 at 2.69 and 4 at 2.74 Å), 1 Ni at 3.10 Å and 5 Co (4 at 3.15 and 1 at 3.19 Å)", "Ni": "8 Sc at 2.74 Å, 2 Co at 3.10 Å and 4 Ni at 3.15 Å"}, "lowest_mixture_of_other_formulas": [{"formula": "Sc4Co3Ni", "space_group": "P4/mmm", "share_of_atoms": 0.667, "formation_energy_eV_per_atom": -0.351, "structure_is_from": "Alexandria"}, {"formula": "Sc2CoNi", "space_group": "P4/mmm", "share_of_atoms": 0.333, "formation_energy_eV_per_atom": -0.401, "structure_is_from": "Alexandria"}], "energy_above_that_mixture_meV_per_atom": -1}, "structure": {"cell": {"a": 3.153, "c": 9.383}, "sites": [["Sc", "1a", 0, 0, 0], ["Sc", "2g", 0, 0, 0.3309], ["Co", "2h", 0.5, 0.5, 0.1698], ["Ni", "1d", 0.5, 0.5, 0.5]], "relaxed_in": "r²SCAN", "before_relaxation": {"source": "a calculated one from the Alexandria database", "space_group": "P4/mmm", "cell": {"a": 3.131, "c": 9.45}, "sites": [["Sc", "1a", 0, 0, 0], ["Sc", "2g", 0, 0, 0.3288], ["Co", "2h", 0.5, 0.5, 0.1674], ["Ni", "1d", 0.5, 0.5, 0.5]]}}, "notes_on_the_results": {"notes": ["The relaxed crystal is itself among the listed phases, one from Alexandria."]}, "run_times": {"relaxation_and_ground_state": ["The learned potential PET-OMat, first guess at the structure, which DFT may not use (6 atoms): 10 s on 4 vCPUs (AMD EPYC).", "r²SCAN single point, 2 runs (6 atoms, spin-polarised): 12 s (100 k-points) and 30 s (486 k-points, light settings) on 4 vCPUs (AMD EPYC).", "r²SCAN relaxation, 6 runs (spin-polarised): from 11 s (6 atoms, 968 k-points, 4 steps) to 1.9 min (24 atoms, 240 k-points, 4 steps) on 16 vCPUs (AMD EPYC), summing to 3.8 min.", "r²SCAN single point, 15 runs: from 7 s (6 atoms, 486 k-points, light settings) to 29 s (12 atoms, 294 k-points, spin-polarised, light settings) on 4 vCPUs (AMD EPYC), summing to 4.2 min.", "r²SCAN single point, 7 runs (spin-polarised): from 11 s (12 atoms, 300 k-points, light settings) to 48 s (24 atoms, 240 k-points) on 16 vCPUs (AMD EPYC), summing to 2.8 min.", "r²SCAN single point with band energies (6 atoms, 968 k-points, bands at 234 k-points, spin-polarised): 12 s on 16 vCPUs (AMD EPYC).", "Together these used 2.2 vCPU-hours."]}}